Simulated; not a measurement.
{"formula": "Rb3UI2Cl6", "space_group": "C2/m", "property": "refractive index and optical absorption", "method": {"name": "r²SCAN+U by independent particles, moved to HSE06's gap, without excitons, local fields, phonons or spin–orbit coupling", "program": "dft", "known_error": "We have no test on magnets, and in our tests on 54 other crystals with direct gaps over 1.2 eV, it missed the refractive index measured below the gap by 3% on average."}, "notes": ["Spin–orbit coupling, which is left out, splits a partly filled f shell, and may change the gap and this spectrum markedly.", "The onsets share the error of HSE06's gap. We have no test on such magnets, and in our tests on four magnetic dioxides of actinides HSE06 missed the measured gap by 0.3 eV on average.", "Coordinates of k are in the reciprocal axes of the conventional cell.", "The remaining notes are on the crystal's structure and ground state.", "The ground state's moments on uranium are the spins alone, without the orbital moments that spin–orbit coupling brings. The real moments on uranium, and their order, may be quite different, or they may vanish.", "The ground state's two gaps alone don't show whether spin–orbit coupling has inverted the bands.", "In our tests on UO₂, CeO₂ and CeF₃, the gap in r²SCAN+U was about 1 to 3 eV too narrow (against the measured gaps in Chen and Kaltsoyannis, J. Phys. Chem. C 126, 11426, 2022; Lukens et al., Chemical Science, 2023; and Itoh et al., Journal of Luminescence, 2009).", "With spin–orbit coupling a gap in r²SCAN+U is usually too narrow, unless the bands are inverted, so it needn't be nearer the real one than the gap without.", "r²SCAN+U can choose the wrong magnetic order, or give one to a crystal that really has none."], "caution": "The crystal's structure or ground state is in some doubt; see the notes after the results.", "structure": {"cell": {"a": 17.856, "b": 9.263, "c": 5.801, "beta": 90.07}, "sites": [["Rb", "2a", 0, 0, 0], ["Rb", "4f", 0.25, 0.25, 0.5], ["U", "2d", 0, 0.5, 0.5], ["I", "4i", 0.1983, 0, 0.9627], ["Cl", "4i", 0.3845, 0, 0.2495], ["Cl", "8j", 0.0633, 0.302, 0.2644]], "relaxed_in": "r²SCAN+U (U = 1 eV on uranium)", "starting_structure": "a calculated one from the Alexandria database"}, "values": {"refractive_index_at_long_wavelengths": 1.84, "electronic_permittivity": 3.37, "refractive_index_at_589_nm": 1.87, "refractive_index_at_589_nm_by_polarisation": {"at 10° from a": 1.81, "nearly perpendicular to the ab plane": 1.93, "along b": 1.88}, "birefringence_at_long_wavelengths": 0.162, "birefringence_at_589_nm": 0.124, "abbe_number": null, "onset_of_direct_absorption_at_1_per_μm_eV": 1.72, "onset_above_band_gap_eV": 0.04, "onset_of_direct_absorption_at_10_per_μm_eV": 1.83, "direct_absorption_at_589_nm_per_μm": 13, "efficiency_of_an_ideal_solar_cell_0.5_μm_thick_by_direct_absorption_percent": 26.4}, "ground_state": {"method": "r²SCAN+U", "program": "dft", "energy_above_hull_meV_per_atom": 86, "magnetic_order": "ferromagnetic", "kind_of_order_is_decided_in_this_method": false}, "notes_on_the_results": {"notes": ["Every transition is moved up by 0.79 eV, which makes the least direct gap 1.69 eV, as in HSE06. That is also its band gap, to within 0.02 eV.", "The transition across r²SCAN+U's least direct gap, at the zone-boundary point k = (1, 0, 0), is weak: its Kane energy 2|p|²/m is 0.06 eV, as a mean over polarisations. No transition at that point up to 3.0 eV higher has a mean Kane energy of 1 eV.", "The polarisations' onsets lie close together: their spread, from where one reaches 1 per μm to where all do, is 0.07 eV.", "Up to 9 eV, the mean ε₂, smoothed by 0.1 eV, has 7 peaks, of which the lowest in energy and the most prominent are 2.6 at 1.9 eV, 1.3 at 4.3 eV, 2.7 at 5.9 eV and 3.7 at 8.0 eV.", "Light of 589 nm lies above the direct gap, so the index there is the real part of a complex one, which we haven't tested and which can change fast with the wavelength. The mean index doesn't rise from 656 nm to 486, where it is 2.42 and 1.60, so it has no Abbe number.", "Sunlight (AM1.5G) offers 23.2 mA/cm² above the band gap of 1.68 eV, of which a film 500 nm thick on a mirror, with no reflection at its front, absorbs 20.9. With only the radiative loss of a perfect absorber with that gap, a film's efficiency would be 26.4%.", "In a magnet one shift for all transitions is crude, and those within an ion's own shell, which colour many such crystals, are missing. With uranium, spin–orbit coupling could lower the edge by anything from almost nothing to about 1.2 eV, and no value from this spectrum is corrected for that. If p, d or f levels of uranium and I form a band edge, spin–orbit coupling mixes them, which can brighten a weak or forbidden transition, though not one that parity forbids. r²SCAN+U misplaces the f levels of uranium, so the transitions from or to them are unreliable.", "The remaining notes are on the crystal's structure and ground state.", "The magnetic order is undecided, since the lowest states are too close to rank with confidence."]}, "run_times": {"this_property": ["HSE06 single point with band energies, 2 runs (12 atoms, 18 k-points, bands at 5 k-points, spin-polarised): 7.4 to 9.4 min each on 16 vCPUs (Intel Xeon).", "PBEsol+U single point, 2 runs (12 atoms, 9 k-points, spin-polarised): 13 to 21 s each on 4 vCPUs (Intel Xeon).", "PBEsol+U search for the lowest filling of the orbitals (12 atoms, 9 k-points, spin-polarised, light settings): 2.2 min on 4 vCPUs (Intel Xeon).", "r²SCAN+U single point with independent-particle optics, 2 runs (12 atoms, 96 k-points, spin-polarised): 72 s (1 k-point for the optics, 34 empty bands) and 13 min (92 empty bands, k·p interpolation between the k-points) on 16 vCPUs (Intel Xeon).", "Together these used 8.5 vCPU-hours."]}}